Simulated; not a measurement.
{"fragment": "CHCHC(O)CHC", "formula": "C5H3O", "face": "Ru(0001)", "about": "Part of a network of reactions for the thermal atomic layer deposition of Ru on itself. The slab was cut from the crystal at rev-vdW-DF2's lattice (a = 2.711, c = 4.276 Å), and is 6.4 Å thick, with its lowest 50% of atoms held. In rev-vdW-DF2's tests of this slab with Cl, CO and an adatom, a finer k-mesh than the energies' moved an energy of adsorption by up to 0.01 eV (0.5%), a wider cell (where the site was the same) by 0.01 eV (0.6%), and more held layers by 0.07 eV (3.3%), where the percentages are of those energies' mean size.", "method": "Plane-wave PAW DFT. rev-vdW-DF2 made the structures and vibrations, from starts that learned potentials proposed, and r²SCAN+rVV10, optB88-vdW and RPBE are single points on those structures. optB88-vdW is close kin to rev-vdW-DF2, so their agreement shows little, and RPBE has no dispersion, so it binds large fragments too weakly. A star marks what is adsorbed. Each fragment is alone in its cell on a clean face, where a film that grows is crowded and rough. Energies are electronic, with no zero-point energy unless they say so. The slab is Ru64, with its lowest 32 atoms held, in a cell of 1.02 nm² by 22.5 Å, with a dipole correction. Its k-mesh is 2×2 shifted for structures and 3×3 shifted for energies, which are extrapolated from a Gaussian smearing of 0.2 eV. Each energy had a search for lower electronic states. rev-vdW-DF2's also tested for a magnet, and the other methods have spin only where it found one. Free molecules and solids were relaxed in rev-vdW-DF2 too, in cells and meshes of their own, and each method has one cutoff for them and the slab. Atoms count as bonded within 1.22 times the sum of their covalent radii plus 0.1 Å, and hollows of different stacking aren't told apart. Wavenumbers are with the slab held still, so by the reduced mass the stretch of a bond to one of its atoms is too low, by up to about half where that atom is much the lighter.", "search": "The learned potential PET-MAD relaxed 112 starts, which were made by docking it at random sites. It then tried 96 changes to the lowest. Another learned potential relaxed 144 more starts. DFT relaxed 5 of the proposed structures.", "known_errors": ["Against 9 binding energies of H, O and small molecules on Ru, Rh and Ir, derived from measurements, the mean absolute error was 0.33 eV (29% of the mean size) in rev-vdW-DF2, 0.49 (43%) in r²SCAN+rVV10, 0.33 (29%) in optB88-vdW and 0.29 (25%) in RPBE. In rev-vdW-DF2, all of them were too strong. RPBE's error is mostly that of NH₃ and two alkanes, which it binds too weakly or not at all. In rev-vdW-DF2, 7 differences between them of over 0.2 eV (0.61 on average) were 25% off, and 100% had the right sign. So rev-vdW-DF2 missed our pass mark (0.2 eV and 25%, with differences under 50% off and 85% right in sign). Trends between faces are barely tested. No measured case had a halogen, a precursor or a large ligand, or was on Mo or a compound.", "A random 75 early fragments were searched again, about three times as hard and from another seed. In rev-vdW-DF2 that found a state over 0.1 eV lower (3% of a mean formation energy) in 6 of them, by at most 0.8 eV. The larger ones among them had had about 50 to 65 starts on PET-MAD, where later ones have 112."], "first_starts_that_became_something_else_on_PET-MAD": {"cyclo[C(O)CHCCHCH]*": 3, "CHCHCCHC* + O*": 1}, "formation_energy_eV": {"reaction": "5 CH4(g) + H2O(g) → CHCHC(O)CHC* + 9.5 H2(g)", "rev-vdW-DF2": 4.44, "r²SCAN+rVV10": 4.9, "optB88-vdW": 4.62, "RPBE": 6.68, "range": "2.24 eV, 43% of their mean size (0.46 eV without RPBE)", "signs": "agree"}, "in_rev-vdW-DF2": {"bonded": "C to 3 Ru (×2); C to 1 Ru (×3); O to 1 Ru; H to 1 Ru", "bonds_to_the_slab_Å": {"C1–Ru(s)": [2.01, 2.02, 2.09], "C2–Ru(s)": [2.15], "C4–Ru(s)": [2.53], "O5–Ru(s)": [2.16], "C6–Ru(s)": [2.15], "C8–Ru(s)": [2.05, 2.17, 2.22], "H9–Ru(s)": [2.0]}, "own_bonds_Å": {"C1–C2": 1.44, "C2–H3": 1.09, "C2–C4": 1.47, "C4–O5": 1.31, "C4–C6": 1.47, "C6–H7": 1.09, "C6–C8": 1.44, "C8–H9": 1.16}, "bader_charge_e": -1.27, "bader_charges_e": {"C1": -0.46, "C2": -0.11, "H3": 0.08, "C4": 0.67, "O5": -1.06, "C6": -0.11, "H7": 0.07, "C8": -0.37, "H9": 0.02}, "work_function_eV": {"clean": 5.3, "with_it": 4.98}, "d_band_centre_of_the_bonded_atoms_when_clean_eV": -1.46, "largest_move_of_a_slab_atom_Å": 0.19, "wavenumbers_cm-1": "136 226 263 289 399 444 454 458 502 518 563 575 683 712 762 798 844 1058 1113 1162 1214 1231 1249 1325 2411 3048 3050", "poses_and_their_eV_above_it_on_the_structures_mesh": [["C to 3 Ru (×2); C to 1 Ru (×3); O to 1 Ru; H to 1 Ru", 0.0], ["C to 3 Ru (×2); C to 1 Ru (×3); O to 1 Ru", 0.03], ["C to 3 Ru (×2); C to 1 Ru (×2); H to 1 Ru", 0.14], ["C to 3 Ru (×2); C to 1 Ru (×2); H to 1 Ru", 0.18], ["C to 3 Ru (×2); C to 1 Ru (×2); O to 1 Ru", 0.3]], "structure_Å": "C1 0.00 0.00 1.34; C2 1.09 -0.57 2.07; H3 1.02 -1.50 2.64; C4 2.39 0.12 2.09; O5 3.51 -0.55 2.19; C6 2.43 1.59 2.12; H7 3.20 2.04 2.76; C8 1.38 2.38 1.52; H9 1.32 3.44 1.95; Ru(s) -1.41 -0.74 0.11; Ru(s) -0.01 1.67 0.19; Ru(s) 1.37 -0.76 -0.05; Ru(s) 4.05 -0.71 0.10; Ru(s) 2.76 1.68 0.00; Ru(s) 1.35 4.03 0.04"}, "run_times": ["a search for a fragment's poses with the learned potential PET-MAD (73 atoms): 375 s on 16 vCPUs (AMD EPYC).", "relaxations with a learned potential, and not DFT (73 atoms): 16 s on one shared H100.", "rev-vdW-DF2 relaxation of a slab, 6 runs (64 to 73 atoms): 29 to 76 s each on 16 vCPUs (AMD EPYC).", "rev-vdW-DF2 single point on a slab, with a search for lower electronic states, 3 runs (64 to 73 atoms): 16 to 310 s each on 16 vCPUs (AMD EPYC).", "r²SCAN+rVV10 single point on a slab, with a search for lower electronic states, 2 runs (64 to 73 atoms): 130 to 133 s each on 16 vCPUs (AMD EPYC).", "optB88-vdW single point on a slab, with a search for lower electronic states, 2 runs (64 to 73 atoms): 32 to 46 s each on 16 vCPUs (AMD EPYC).", "RPBE single point on a slab, with a search for lower electronic states, 2 runs (64 to 73 atoms): 24 to 49 s each on 16 vCPUs (AMD EPYC).", "rev-vdW-DF2 force constants of an adsorbate by finite differences in the DFT code, 2 runs (73 atoms): 331 to 493 s each on 16 vCPUs (AMD EPYC)."]}